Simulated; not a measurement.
{"formula": "YAs3O9", "space_group": "Cc", "property": "Seebeck coefficient against doping and temperature", "of": {"carriers": "electrons"}, "method": {"name": "Boltzmann equation at a constant relaxation time, on r²SCAN's bands with spin–orbit coupling", "program": "The DFT code and BoltzTraP2 26.3.1", "known_error": "In our only tests with gaps over 1 eV in r²SCAN, on three oxides and TiCoSb, whose gaps reach 2.2 eV, it fell short of all 14 measured coefficients, typically by a third. Our checks add no k-points between the lines that a note describes, so a value can occasionally be off by several times what they show, above all where many bands cross near an edge, as in a supercell."}, "notes": ["Each mass is that of one parabolic band with as many electrons and the same conductivity or Seebeck coefficient.", "The values without an axis are for grains of all orientations side by side. In so low a symmetry the axes are the conductivity's principal ones, which are found anew at each doping and temperature.", "While one sign of carrier conducts, the coefficient depends on how the relaxation time changes with energy, and not on its length. The second set of values has scattering in proportion to the density of states, which in doped crystals missed measurements by more, nearly always falling short, and sometimes had the wrong sign.", "The highest power factor is sought among the dopings of 10¹⁷ to 10²¹ per cm³ that give the coefficient the carriers' own sign, and leave the Fermi level within 0.5 eV of the gap.", "Doping only moves the Fermi level in the static crystal's bands, which is crude at 10²¹ per cm³. Phonon drag and polarons are left out, and whether the crystal can be so doped or so heated isn't calculated.", "The remaining notes are on the crystal's structure and ground state.", "The gap in r²SCAN is typically 20 to 30% too narrow, by our tests."], "structure": {"cell": {"a": 14.724, "b": 6.96, "c": 10.48, "beta": 128.08}, "sites": [["Y", "4a", 0, 0.2298, 0], ["As", "4a", 0.1464, 0.4187, 0.8317], ["As", "4a", 0.2606, 0.0714, 0.7826], ["As", "4a", 0.3542, 0.3905, 0.6691], ["O", "4a", 0.0558, 0.3177, 0.8525], ["O", "4a", 0.0982, 0.4853, 0.1577], ["O", "4a", 0.1304, 0.0138, 0.6216], ["O", "4a", 0.2212, 0.4001, 0.4761], ["O", "4a", 0.2581, 0.2569, 0.8939], ["O", "4a", 0.3413, 0.1626, 0.7252], ["O", "4a", 0.3435, 0.0946, 0.4151], ["O", "4a", 0.3607, 0.4456, 0.287], ["O", "4a", 0.463, 0.3802, 0.6642]], "relaxed_in": "r²SCAN", "starting_structure": "a guess, made by putting other elements into another crystal's structure, and relaxing or resizing it with learned potentials"}, "values": {"net_doping_per_cm3": [1e+18, 1e+19, 1e+20, 1e+21], "seebeck_coefficient_microvolt_per_K": {"300 K": [-434, -241, -85, -19], "600 K": [-525, -329, -149, -34], "900 K": [-579, -381, -193, -47]}, "seebeck_coefficient_with_scattering_by_density_of_states_microvolt_per_K": {"300 K": [-386, -196, -53, 4], "600 K": [-473, -277, -102, 9], "900 K": [-522, -325, -139, 6]}, "seebeck_coefficient_by_axis_microvolt_per_K": {"best conducting": {"300 K": [-434, -242, -86, -24], "600 K": [-527, -330, -150, -42], "900 K": [-582, -385, -197, -60]}, "second": {"300 K": [-433, -241, -85, -16], "600 K": [-525, -328, -148, -29], "900 K": [-577, -380, -191, -39]}, "third": {"300 K": [-433, -240, -84, -17], "600 K": [-524, -327, -147, -28], "900 K": [-576, -379, -190, -38]}}, "conductivity_over_relaxation_time_1e18_per_ohm_m_s": {"300 K": [0.043, 0.43, 4.0, 26], "600 K": [0.04, 0.4, 3.8, 25], "900 K": [0.037, 0.37, 3.5, 23]}, "conductivity_over_relaxation_time_by_axis_1e18_per_ohm_m_s": {"best conducting": {"300 K": [0.047, 0.46, 4.4, 31], "600 K": [0.044, 0.44, 4.2, 30], "900 K": [0.041, 0.41, 3.9, 27]}, "second": {"300 K": [0.045, 0.45, 4.2, 27], "600 K": [0.042, 0.42, 4.0, 25], "900 K": [0.038, 0.38, 3.6, 22]}, "third": {"300 K": [0.038, 0.38, 3.5, 22], "600 K": [0.035, 0.35, 3.3, 20], "900 K": [0.032, 0.32, 3.0, 18]}}, "fermi_level_above_the_conduction_band_bottom_eV": {"300 K": [-0.07, 0.0, 0.11, 0.46], "600 K": [-0.19, -0.06, 0.09, 0.44], "900 K": [-0.33, -0.15, 0.06, 0.42]}, "conductivity_mass_in_electron_masses": {"300 K": [0.65, 0.66, 0.7, 1.1], "600 K": [0.7, 0.7, 0.74, 1.1], "900 K": [0.76, 0.76, 0.8, 1.2]}, "seebeck_mass_in_electron_masses": {"300 K": [0.63, 0.63, 0.64, 0.65], "600 K": [0.64, 0.64, 0.65, 0.56], "900 K": [0.65, 0.65, 0.65, 0.53]}, "highest_power_factor_over_relaxation_time_1e10_W_per_m_K2_s": {"300 K": 3.2, "600 K": 8.4, "900 K": 14}, "doping_at_that_power_factor_per_cm3": {"300 K": 4e+19, "600 K": 1e+20, "900 K": 2e+20}, "seebeck_coefficient_at_that_power_factor_microvolt_per_K": {"300 K": -133, "600 K": -143, "900 K": -154}, "gap_of_these_bands_eV": 4.22}, "ground_state": {"method": "r²SCAN", "program": "dft", "energy_above_hull_meV_per_atom": 46, "magnetic_order": "none"}, "notes_on_the_results": {"notes": ["The bands have a gap of 4.22 eV, against a gap of 4.22 eV without spin–orbit coupling.", "Within 0.3 eV of their bottom, the conduction bands have minima at Γ (one valley).", "The sums count the calculated bands' states within 1.2 eV of the band edges, with BoltzTraP2's limit on the Fermi function's argument (fd._FD_XMAX) set to 60. For the second set, our script finds the mean squared velocity at each energy in bins of 0.005 meV, on up to eight randomly shifted k-meshes.", "BoltzTraP2 interpolated the bands from 285 k-points that symmetry leaves distinct, and misses further points near the edges by about 1 meV. The crystal's lattice planes lie up to 8.2 Å apart, so each k-point near a band edge was put on a line of 16 across the zone, at right angles to those planes. As a check, the sums were repeated with lines of half as many, and with a Fourier series that is smoother from one line to the next, each time with other random shifts. That changes the given tables of Seebeck coefficients and conductivities by 2% or less, with a coefficient's size taken as at least 86 μV/K and at most 500."]}, "run_times": {"this_property": ["r²SCAN+SOC single point with band energies, 3 runs (26 atoms, 24 k-points): from 49 s (bands at 32 k-points) to 2.8 min (bands at 86 k-points) on 16 vCPUs (Intel Xeon), summing to 4.5 min.", "r²SCAN+SOC single point with band energies, 2 runs (26 atoms, 24 k-points, bands at 104 k-points): 4.0 to 4.3 min each on 16 vCPUs (Intel Xeon).", "BoltzTraP2, band interpolation and Boltzmann transport, 3 runs (26 atoms, 44 bands): from 40 s (285 irreducible k-points) to 51 s (165 irreducible k-points) on 4 vCPUs (AMD EPYC), summing to 2.3 min.", "BoltzTraP2, band interpolation and search for valleys (26 atoms, 44 bands, 83 irreducible k-points): 2 s on 4 vCPUs (AMD EPYC).", "Together these used 3.6 vCPU-hours."]}}